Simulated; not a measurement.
{"material": "Cd₀.₉₃₇₅Mg₀.₀₆₂₅Se/GaSb on GaSb(110)", "family": "junctions between semiconductors of different families", "design": {"substrate": "GaSb", "face": "110", "first": "Cd0.9375Mg0.0625Se", "second": "GaSb"}, "method": "VASP, version 6.6.1. Each layer is strained to the substrate's lattice and relaxed in r²SCAN+rVV10, an alloy as one quasirandom cell of 32 atoms. Its band edges are HSE06's, plus the shift that spin–orbit coupling gives the valence edge at Γ in r²SCAN. An alloy's conduction edge is the centre of its lowest valley, by our own unfolding of the cell's states. A cubic alloy's valence edge comes from the centre of its cell's three top levels, which our own code splits again by the standard three-band formula, with the parent crystals' calculated splitting under that strain and the cell's own strength of spin–orbit coupling. A superlattice of the two, of 24 to 128 atoms and relaxed in r²SCAN, lines them up by the electrostatic potential at its inner atoms. Our own optimiser moves the atoms, and a step whose electrons don't converge is discarded and repeated with another algorithm.", "check_against_measurements": {"summary": "Against 14 measured junctions between families, the barrier for holes missed by 0.38 eV on average and by up to 0.75. Ten have germanium or its tin alloy as one side, six of them from one laboratory, and all ten steps came out too large in size. Only two join a III–V to a II–VI, and both came out about 0.2 eV too small. The other two, with silicon and copper chloride, came out 0.6 eV too small, and silicon-rich layers were left out of these rules after that was seen. Ten were measured on (001), where the offset depends on the interface's make-up, and all were calculated on (110). Barriers for electrons missed by 0.34 on average, their changes were no better than predicting none, and the gaps weren't scored.", "properties": {"barrier for holes": {"bar": "missed, with values 0.38 eV off on average against a bar of 0.34, though its error in a change is 0.17 where predicting no change has 0.49", "least_change_taken_as_resolved": "0.65 eV"}}, "failed": {"barrier for electrons": "an error in a change of 0.34 eV, against a bar of 0.17 and 0.33 for predicting no change"}}, "no_result": "The superlattice's relaxation did not settle.", "run_times": ["r²SCAN+rVV10 relaxation of a strained layer in VASP, 2 runs (4 to 32 atoms): 118 to 1,860 s each on 16 vCPUs (AMD EPYC).", "r²SCAN and HSE06 levels of a strained layer in VASP, 2 runs (4 to 32 atoms): 167 to 1,681 s each on 16 vCPUs (Intel Xeon).", "r²SCAN levels of a strained layer, without and with spin–orbit coupling, in VASP, 2 runs (4 to 32 atoms): 142 to 724 s each on 16 vCPUs (AMD EPYC).", "r²SCAN relaxation of the superlattice in VASP, 3 runs (128 atoms): 6,057 to 8,083 s each on 60 vCPUs (Intel Xeon)."]}